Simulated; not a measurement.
{"formula": "PbSnTe2", "space_group": "R-3m", "property": "Raman spectrum", "method": {"name": "harmonic modes at Γ, from force constants by displacements in r²SCAN+rVV10, and Born charges and Raman tensors by perturbation theory in r²SCAN, with Placzek's formula for a powder's areas at 532 nm and 300 K, off resonance", "program": "The DFT code, with our own scripts for the modes, their symmetries and their areas", "known_error": "In our tests on 40 insulators, half of 110 measured Raman lines were met within 1.4%, and nine in ten within 7%."}, "notes": ["Strongest means of largest area. Widths aren't calculated, and a narrow line may stand taller.", "The vibrations are calculated without spin–orbit coupling, which can shift them with such heavy atoms.", "The remaining notes are on the crystal's structure and ground state.", "Without spin–orbit coupling, the gap in r²SCAN+rVV10 of a compound of Pb, Bi or Po can be far wider than the real one, as it is in PbTe and Bi₂Te₃.", "With spin–orbit coupling a gap in r²SCAN+rVV10 is usually too narrow, so it needn't be nearer the real one than the gap without."], "caution": "Some of these results are doubtful; see the notes after them.", "values": {"lines_allowed_by_symmetry": 2, "strongest_line_cm-1": null, "strongest_line_percent_of_area": null, "strongest_line_efficiency_1e-9_per_cm_per_sr": null, "total_efficiency_1e-9_per_cm_per_sr": null, "lines": [{"frequency_cm-1": 100, "symmetry": "Eg", "area_percent_of_strongest": null, "kinetic_energy_and_motion": "Te 100%"}, {"frequency_cm-1": 109, "symmetry": "A1g", "area_percent_of_strongest": null, "kinetic_energy_and_motion": "Te 100%"}], "optical_modes_by_where_symmetry_allows_them": {"Raman": "A1g + Eg", "infrared": "2A2u + 2Eu"}, "mean_electronic_permittivity": 33.37}, "measured": ["Measured on Pb0.50Sn0.50Te (alloy, NaCl type, Fm-3m): electronic permittivity 39.3 (4.5e+20 carriers per cm³, 300 K, p-type, Drude fit, infrared reflectivity).", "Measured on Pb0.50Sn0.50Te (alloy, NaCl type, Fm-3m): electronic permittivity 35.3 (4.5e+20 carriers per cm³, 77 K, p-type, Drude fit, infrared reflectivity).", "Measured on Pb0.50Sn0.50Te (alloy, Fm-3m): electronic permittivity 39.3 (4.5e+20 carriers per cm³, 300 K, p-type, infrared reflectivity)."], "structure": {"cell": {"a": 4.534, "c": 22.218}, "sites": [["Pb", "3a", 0, 0, 0], ["Sn", "3b", 0, 0, 0.5], ["Te", "6c", 0, 0, 0.2473]], "relaxed_in": "r²SCAN+rVV10", "starting_structure": "a calculated one from the Materials Project"}, "ground_state": {"method": "r²SCAN+rVV10", "program": "dft", "energy_above_hull_meV_per_atom": 5, "magnetic_order": "none"}, "notes_on_the_results": {"notes": ["In r²SCAN+rVV10 the least direct gap is only 0.53 eV, under our limit of 0.7 eV, below which a response of third order depends strongly on the gap, and may not be converged. So the lines' areas are unsettled, and nothing that rests on them counts as a value.", "By the unsettled areas, the line of largest area, at 100 cm⁻¹ and of symmetry Eg, has an efficiency of 10961 × 10⁻⁹ per cm and steradian, and 59% of the area of all the lines. Together, they have 18561 × 10⁻⁹ per cm and steradian.", "The line at 109 cm⁻¹ is 69% as strong as the strongest, so the calculation's error could make them change places.", "With a least direct gap of only 0.53 eV in r²SCAN+rVV10, the Raman strengths are rough, and in our test a gap of 1.2 eV gave ZnO the wrong strongest line. They grow fast as a gap narrows, so any error in the gap shows in them, and a laser of 2.33 eV that is near the real gap, or above it, gives other strengths, by resonance.", "The lowest frequency is too near zero to tell whether the crystal would distort, since for such a vibration a real one under 20 cm⁻¹ can't be told from an imaginary one.", "The polar mode at 16 cm⁻¹ is so soft that a small error in the forces would move it far.", "A separate calculation of its harmonic spectrum, by frozen waves, found no imaginary mode at its own wavevectors."]}, "run_times": {"this_property": ["r²SCAN+rVV10 finite-difference Γ-point phonons with their ground state, 2 runs (4 atoms): 11 s (256 k-points) and 26 s (1,323 k-points) on 16 vCPUs (AMD EPYC).", "r²SCAN DFPT permittivity and Born charges with their ground state (4 atoms, 256 k-points, 1,372-point k-mesh for the density and further k-points of its own for the field's response): 2.9 min on 4 vCPUs (AMD EPYC).", "r²SCAN DFPT Raman tensors and χ⁽²⁾ with their ground state (4 atoms, 5×5×5 k-mesh, 11×11×11 k-mesh for the density and further k-points of its own for the field's response): 8.8 min on 16 vCPUs (AMD EPYC).", "Together these used 2.7 vCPU-hours."]}}